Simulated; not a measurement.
{"formula": "La2MnInSe5", "space_group": "Cmc2_1", "property": "orbital make-up of the electronic states", "method": {"name": "r²SCAN+rVV10, with Löwdin's projections of the states", "program": "our DFT code", "known_error": "In our tests on 61 crystals, our DFT code and VASP agreed within 0.05 eV on a centre and 1 point on a share nine times in ten, but another choice of orbitals often changes a share by 10 to 60% of itself, and typically moves a centre by 0.1 eV, or by 0.3 for an early metal's d and 0.7 for a metal's p."}, "notes": ["Our DFT code projects the states on free atoms' orbitals, made orthogonal by Löwdin's method, and our own script averages over energy, so counts and shares are approximate.", "A shell's centre is the mean energy of the middle 80% of its filled states, over all its element's atoms, and its marks are the means around their 10% and 90% points. Its count includes its share of the bonds, so a formally empty shell has one too.", "Energies are from the Fermi level, and states are counted down to −12 eV, or −17 for La 5d, In 5s, In 5p and Se 4p. A shell may have gaps between its marks, so its centre is a mean and needn't be a level. Weight in a distant band can pull a mark far out, and the centre too.", "Densities of states are of both spins, and are converged to about 5%, except beside narrow peaks and in dips. Those at the Fermi level are averaged over about 0.1 eV, so beside a steep edge they take in its tail.", "The rest of the states lies in shells that aren't named, such as most elements' outer s, or in no orbital, as between the atoms. Most metals' empty p shells aren't projected on, so their neighbours' counts and shares take in part of that weight.", "The d shell of La is wide enough to take in part of the neighbours' states, so its weight in the filled states and at the Fermi level can be too high.", "The f shell of La is empty in the free atom, so its count is mixed in from other states, and its weight in the filled states and at the Fermi level depends much on the projection.", "These states are calculated without spin–orbit coupling, which would split In 5p and Se 4p.", "The remaining notes are on the crystal's structure and ground state.", "r²SCAN+rVV10 can give a metal moments that are too large, or that the real one lacks, and can choose the wrong order."], "caution": "Some of these results are doubtful; see the notes after them.", "structure": {"cell": {"a": 4.166, "b": 17.356, "c": 12.508}, "sites": [["La", "4a", 0, 0.1182, 0], ["La", "4a", 0, 0.1235, 0.354], ["Mn", "4a", 0, 0.4304, 0.1097], ["In", "4a", 0, 0.1845, 0.689], ["Se", "4a", 0, 0.0054, 0.682], ["Se", "4a", 0, 0.3022, 0.0065], ["Se", "4a", 0, 0.305, 0.3416], ["Se", "4a", 0, 0.3392, 0.6753], ["Se", "4a", 0, 0.4983, 0.9282]], "relaxed_in": "r²SCAN+rVV10", "starting_structure": "a calculated one from the Alexandria database"}, "values": {"filled_shells": {"La 5d": {"electrons_per_atom": 1.8, "centre_eV": null, "lower_mark_eV": null, "upper_mark_eV": -1.7}, "La 4f": {"electrons_per_atom": 0.2, "centre_eV": -2.38, "lower_mark_eV": -4.0, "upper_mark_eV": -0.7}, "Mn 3d": {"electrons_per_atom": 5.4, "centre_eV": -3.42, "lower_mark_eV": -4.6, "upper_mark_eV": -1.5}, "In 5s": {"electrons_per_atom": 1.3, "centre_eV": -5.18, "lower_mark_eV": -9.1, "upper_mark_eV": -0.3}, "In 5p": {"electrons_per_atom": 1.6, "centre_eV": null, "lower_mark_eV": null, "upper_mark_eV": -2.2}, "Se 4p": {"electrons_per_atom": 4.6, "centre_eV": -3.19, "lower_mark_eV": -5.1, "upper_mark_eV": -1.5}}, "states_at_the_fermi_level_per_eV_per_atom": 0.04, "mean_states_per_eV_per_atom_in_ranges_from_the_fermi_level": {"−1.5 to 0 eV": 0.22, "−0.3 to 0 eV": 0.25, "0 to 0.3 eV": 0.027, "0 to 1.5 eV": 0.27}, "shares_at_the_fermi_level_percent": {"Se 4p": 38, "In 5s": 25, "La 5d": 13, "Mn 3d": 11, "In 5p": 5, "La 4f": 4, "the rest": 5}, "states_at_the_fermi_level_per_eV_per_atom_of_its_element": {"La 5d": 0.022, "La 4f": 0.007, "Mn 3d": 0.038, "In 5s": 0.088, "In 5p": 0.017, "Se 4p": 0.027}}, "ground_state": {"method": "r²SCAN+rVV10", "program": "our DFT code", "energy_above_hull_meV_per_atom": 75, "magnetic_order": "antiferromagnetic"}, "notes_on_the_results": {"notes": ["Part of La 5d lies far down, among the s bands, which pull its lower mark down to −11.8 eV, and can pull its centre too, which comes out at −4.08 eV, so neither is given as a value.", "Part of In 5p lies far down, among the s bands, which pull its lower mark down to −13.3 eV, and can pull its centre too, which comes out at −5.60 eV, so neither is given as a value.", "Averaged over about 0.1 eV, the curve that gives the ranges' means has 0.093 at its own Fermi level, so the figures at the Fermi level depend much on how the states are smeared and sampled.", "Within 1.5 eV of the Fermi level the density of states, per eV and atom and averaged over about 0.1 eV, is highest (0.95) at the upper end of that range. Within 1.5 eV of the Fermi level it is lowest (0.025) at +0.10 eV.", "The remaining notes are on the crystal's structure and ground state.", "The ground state's bands, in r²SCAN+rVV10, touch or overlap only slightly, and that functional can close a real gap."]}, "run_times": {"this_property": ["Our DFT code, r²SCAN+rVV10 single point with density of states (36 atoms, 81 k-points, 384-point k-mesh for the density of states, spin-polarised): 20 min on 16 vCPUs (AMD EPYC)."]}}